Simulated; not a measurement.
{"series": "on hydroxylated monoclinic ZrO₂(-111), with 4.5 bridging OH per nm²: H₂O replaces one NMe₂ of grafted Zr(NMe₂)₄", "what_changes": "the number of ligands lost to the surface before", "about": "These values are gathered from the members' own records, and the series may have further members that aren't given here. A pair of members is compared in the methods that have both. The methods disagree on it if two put it in opposite orders, each by more than any stated margin, and it's otherwise too close to tell if one is within that margin. Signs are counted likewise. A percentage is null where the mean size is within the margin. Agreement between methods doesn't show that they're right.", "quantities": [{"quantity": "the adsorption energy, in eV", "methods_and_checks": ["Plane-wave PAW DFT on slabs in the DFT code, with no zero-point terms. A learned potential proposed the structures, r²SCAN+rVV10 converged them, and any other method is a single point on those. This sort of step missed our check against measurements. Against 4 measured apparent activation energies, of silanes with silica's OH and of water with Al–CH₃, with zero-point terms added, r²SCAN+rVV10 was off by 0.27 eV on average (31% of their mean size), and too low in 2. On the same structures the error was 0.26 eV (30%) in HSE06-D3(BJ), 0.28 eV (33%) in rev-vdW-DF2, 0.48 eV (56%) in RPBE. Of 5 differences over 0.3 eV between those cases, r²SCAN+rVV10 had the right sign in 3, and was off by 0.45 eV (55%) on average. One reference was measured in supercritical CO₂, and one is our slope through two measured rates. No barrier of a metal precursor, or on a nitride, was checked. As a rough test of energies, one molecule's ligand exchanges in r²SCAN+rVV10 released this share of a whole cycle's measured heat, which includes the film's condensation: 72% for Al₂O₃. RPBE has no dispersion term, so can put a state that dispersion binds, as it does a large adsorbed molecule, far too high. The methods' agreement is therefore also counted without it."], "members": [{"member": "1", "note": "Its own record lists a doubt.", "r²SCAN+rVV10": -1.24, "HSE06-D3(BJ)": -1.18, "rev-vdW-DF2": -1.1, "RPBE": -0.54, "ωB97M-V": -1.25}, {"member": "2", "note": "Its own record lists a doubt. It counts from a metastable form of the surface, which other members may not. In its adsorbed state a bond of the surface's own has already changed. Its path starts with one bond already parted, for which no saddle was located. Its largest rise ends at a product far above its lowest.", "r²SCAN+rVV10": -1.45, "HSE06-D3(BJ)": -1.41, "rev-vdW-DF2": -1.29, "RPBE": -0.81, "ωB97M-V": -1.41}], "agreement": {"margin": 0.03, "all methods but RPBE": {"on_each_member's_sign": {"agree": 2, "disagree": 0}, "on_each_pair's_order": {"agree": 1, "disagree": 0}}, "all methods": {"on_each_member's_sign": {"agree": 2, "disagree": 0}, "on_each_pair's_order": {"agree": 1, "disagree": 0}}, "HSE06-D3(BJ) against r²SCAN+rVV10": {"on_each_member's_sign": {"agree": 2, "disagree": 0}, "on_each_pair's_order": {"agree": 1, "disagree": 0}, "mean_difference": 0.05, "mean_absolute_difference_as_percent_of_the_mean_size": 3.7, "mean_absolute_difference_in_changes_between_members_as_percent_of_their_mean_size": 9.5}, "rev-vdW-DF2 against r²SCAN+rVV10": {"on_each_member's_sign": {"agree": 2, "disagree": 0}, "on_each_pair's_order": {"agree": 1, "disagree": 0}, "mean_difference": 0.15, "mean_absolute_difference_as_percent_of_the_mean_size": 11.2, "mean_absolute_difference_in_changes_between_members_as_percent_of_their_mean_size": 9.5}, "ωB97M-V against r²SCAN+rVV10": {"on_each_member's_sign": {"agree": 2, "disagree": 0}, "on_each_pair's_order": {"agree": 1, "disagree": 0}, "mean_difference": 0.015, "mean_absolute_difference_as_percent_of_the_mean_size": 1.9, "mean_absolute_difference_in_changes_between_members_as_percent_of_their_mean_size": 23.8}, "RPBE against r²SCAN+rVV10": {"on_each_member's_sign": {"agree": 2, "disagree": 0}, "on_each_pair's_order": {"agree": 1, "disagree": 0}, "mean_difference": 0.67, "mean_absolute_difference_as_percent_of_the_mean_size": 49.8, "mean_absolute_difference_in_changes_between_members_as_percent_of_their_mean_size": 28.6}}}, {"quantity": "the reaction energy, in eV", "methods_and_checks": ["Plane-wave PAW DFT on slabs in the DFT code, with no zero-point terms. A learned potential proposed the structures, r²SCAN+rVV10 converged them, and any other method is a single point on those. This sort of step missed our check against measurements. Against 4 measured apparent activation energies, of silanes with silica's OH and of water with Al–CH₃, with zero-point terms added, r²SCAN+rVV10 was off by 0.27 eV on average (31% of their mean size), and too low in 2. On the same structures the error was 0.26 eV (30%) in HSE06-D3(BJ), 0.28 eV (33%) in rev-vdW-DF2, 0.48 eV (56%) in RPBE. Of 5 differences over 0.3 eV between those cases, r²SCAN+rVV10 had the right sign in 3, and was off by 0.45 eV (55%) on average. One reference was measured in supercritical CO₂, and one is our slope through two measured rates. No barrier of a metal precursor, or on a nitride, was checked. As a rough test of energies, one molecule's ligand exchanges in r²SCAN+rVV10 released this share of a whole cycle's measured heat, which includes the film's condensation: 72% for Al₂O₃. RPBE has no dispersion term, so can put a state that dispersion binds, as it does a large adsorbed molecule, far too high. The methods' agreement is therefore also counted without it."], "members": [{"member": "1", "note": "Its own record lists a doubt.", "r²SCAN+rVV10": -0.83, "HSE06-D3(BJ)": -0.75, "rev-vdW-DF2": -0.81, "RPBE": -1.41, "ωB97M-V": -0.81}, {"member": "2", "note": "Its own record lists a doubt. It counts from a metastable form of the surface, which other members may not. Its largest rise ends at a product far above its lowest.", "r²SCAN+rVV10": -0.79, "HSE06-D3(BJ)": -0.66, "rev-vdW-DF2": -0.77, "RPBE": -1.21, "ωB97M-V": -0.84}], "agreement": {"margin": 0.03, "all methods but RPBE": {"on_each_member's_sign": {"agree": 2, "disagree": 0}, "on_each_pair's_order": {"agree": 0, "disagree": 0, "too_close_to_tell": 1}}, "all methods": {"on_each_member's_sign": {"agree": 2, "disagree": 0}, "on_each_pair's_order": {"agree": 0, "disagree": 0, "too_close_to_tell": 1}}, "HSE06-D3(BJ) against r²SCAN+rVV10": {"on_each_member's_sign": {"agree": 2, "disagree": 0}, "on_each_pair's_order": {"agree": 1, "disagree": 0}, "mean_difference": 0.105, "mean_absolute_difference_as_percent_of_the_mean_size": 13.0, "mean_absolute_difference_in_changes_between_members_as_percent_of_their_mean_size": 125.0}, "rev-vdW-DF2 against r²SCAN+rVV10": {"on_each_member's_sign": {"agree": 2, "disagree": 0}, "on_each_pair's_order": {"agree": 1, "disagree": 0}, "mean_difference": 0.02, "mean_absolute_difference_as_percent_of_the_mean_size": 2.5, "mean_absolute_difference_in_changes_between_members_as_percent_of_their_mean_size": 0.0}, "ωB97M-V against r²SCAN+rVV10": {"on_each_member's_sign": {"agree": 2, "disagree": 0}, "on_each_pair's_order": {"agree": 0, "disagree": 0, "too_close_to_tell": 1}, "mean_difference": -0.015, "mean_absolute_difference_as_percent_of_the_mean_size": 4.3, "mean_absolute_difference_in_changes_between_members_as_percent_of_their_mean_size": 175.0}, "RPBE against r²SCAN+rVV10": {"on_each_member's_sign": {"agree": 2, "disagree": 0}, "on_each_pair's_order": {"agree": 1, "disagree": 0}, "mean_difference": -0.5, "mean_absolute_difference_as_percent_of_the_mean_size": 61.7, "mean_absolute_difference_in_changes_between_members_as_percent_of_their_mean_size": 400.0}}}]}